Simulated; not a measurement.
{"formula": "BaSrEuBiO6", "space_group": "P-1", "property": "relaxed structure and formation energy", "method": {"name": "r²SCAN", "program": "dft", "known_error": "On oxides and halides in our tests, it missed measured formation enthalpies by 0.07 eV per atom and volumes by 1% on average. Its competing phases and elements may have used any of our builds. Put on one zero, their energies agreed within 0.13 meV per atom in nine of ten, but about one magnetic run in fifty ended in another state."}, "notes": ["A learned potential took the relaxation's first steps, and DFT finished it. No distortion of lower symmetry was looked for, except any that an order of spins or orbitals brings, so the crystal may be unstable against one.", "The values with spin–orbit coupling rest on a further run, with no atom moved and the spins started along c. All the others leave it out. In our tests on four compounds of Pb, formation energies lay 0.12 eV per atom below measured enthalpies on average without the coupling, and 0.03 below with it.", "The hull is built from a list of measured and predicted phases of these elements, in the same method. Most of those were relaxed by a learned potential and then loosely by DFT, which in a few left the potential's cell as it was.", "Without spin–orbit coupling, which lowers free atoms of Tl, Pb, Bi and Po, the cohesive energy is too high.", "A label such as Eu1 counts that element's sites, in the structure's order.", "The relaxed crystal is itself among the listed phases, one from the Materials Project.", "r²SCAN puts Eu's filled 4f levels too high, which narrows the gap of a compound of divalent Eu or closes it, and its volume can be 5% too small. It also binds trivalent Eu too weakly, by about 0.6 eV for each Eu atom beyond its usual error, in our test against measurement.", "Beside the open 4f shell of trivalent Ce, Eu or Yb, the gap in r²SCAN usually opens at the 4f levels, and was 4 to 8 times too narrow in our tests on five oxides.", "r²SCAN can choose the wrong magnetic order, or give one to a crystal that really has none."], "caution": "Some of these results are doubtful; see the notes after them.", "values": {"formation_energy_eV_per_atom": -2.461, "energy_above_hull_meV_per_atom": 12, "cohesive_energy_eV_per_atom": 4.99, "band_gap_eV": 0.5, "gap_is_direct": false, "least_direct_gap_eV": 0.63, "density_g_per_cm3": 7.17, "volume_Å3_per_atom": 15.78, "magnetic_order": "ferromagnetic", "kind_of_order_is_decided_in_this_method": true, "net_moment_μB_per_formula_unit": 6.0, "formation_energy_with_spin_orbit_eV_per_atom": -2.422, "band_gap_with_spin_orbit_eV": 0.47, "dimensions_of_bonding": 3, "is_polar": false, "nearest_neighbours_Å": {"Bi–O": 2.1, "Eu–O": 2.26, "Sr–O": 2.56, "Ba–O": 2.68}, "neighbours": {"Ba": "9 O at 2.68 to 3.27 Å [1 more O at 3.43 Å]", "Sr": "8 O at 2.56 to 3.13 Å [4 more O at 3.52 to 3.59 Å]", "Eu1 and Eu2": "6 O at 2.26 to 2.31 Å [EuO₆ octahedron, angles 85 to 95°]", "Bi1 and Bi2": "6 O at 2.10 to 2.12 Å [BiO₆ octahedron]", "O1 and O2": "1 Bi at 2.10 to 2.12 Å, 1 Eu at 2.27 to 2.30 Å, 1 Sr at 2.56 to 2.87 Å and 2 Ba (1 at 2.68 to 2.92 and 1 at 3.06 to 3.27 Å)", "O3": "1 Bi at 2.10 Å, 1 Eu at 2.26 Å, 2 Ba at 2.71 and 3.02 Å and 1 Sr at 2.91 Å", "O4 and O5": "1 Bi at 2.11 to 2.12 Å, 1 Eu at 2.29 to 2.31 Å, 2 Sr (1 at 2.58 to 2.62 and 1 at 3.05 to 3.13 Å) and 1 Ba at 2.88 to 2.92 Å", "O6": "1 Bi at 2.11 Å, 1 Eu at 2.28 Å, 1 Sr at 2.63 Å and 1 Ba at 2.69 Å"}, "shortest_distances_of_other_pairs_Å": {"Sr–Bi": 3.54, "Sr–Eu": 3.57, "Ba–Eu": 3.59, "Ba–Bi": 3.6}, "lowest_mixture_of_other_formulas": [{"formula": "Ba2EuBiO6", "space_group": "R-3", "share_of_atoms": 0.5, "formation_energy_eV_per_atom": -2.475, "structure_is_by_analogy": true}, {"formula": "Sr2EuBiO6", "space_group": "P2_1/c", "share_of_atoms": 0.5, "formation_energy_eV_per_atom": -2.471, "structure_is_from": "the Materials Project"}], "energy_above_that_mixture_meV_per_atom": 12}, "structure": {"cell": {"a": 6.065, "b": 6.079, "c": 8.562, "alpha": 90.18, "beta": 90.37, "gamma": 89.91}, "sites": [["Ba", "2i", 0.0058, 0.5247, 0.7495], ["Sr", "2i", 0.4912, 0.0334, 0.7514], ["Eu", "1a", 0, 0, 0], ["Eu", "1h", 0.5, 0.5, 0.5], ["Bi", "1b", 0, 0, 0.5], ["Bi", "1e", 0.5, 0.5, 0], ["O", "2i", 0.0882, 0.0047, 0.2611], ["O", "2i", 0.2106, 0.2695, 0.5393], ["O", "2i", 0.2274, 0.2911, 0.9686], ["O", "2i", 0.272, 0.7931, 0.5481], ["O", "2i", 0.302, 0.7795, 0.9508], ["O", "2i", 0.4323, 0.5417, 0.2394]], "relaxed_in": "r²SCAN", "before_relaxation": {"source": "a calculated one from the Materials Project", "space_group": "P-1", "cell": {"a": 6.108, "b": 6.226, "c": 8.709, "alpha": 90.15, "beta": 90.19, "gamma": 90.12}, "sites": [["Ba", "2i", 0.0095, 0.5401, 0.7497], ["Sr", "2i", 0.4883, 0.0473, 0.7509], ["Eu", "1a", 0, 0, 0], ["Eu", "1h", 0.5, 0.5, 0.5], ["Bi", "1b", 0, 0, 0.5], ["Bi", "1e", 0.5, 0.5, 0], ["O", "2i", 0.0941, 0.0149, 0.2601], ["O", "2i", 0.2016, 0.2786, 0.5439], ["O", "2i", 0.2203, 0.2957, 0.9593], ["O", "2i", 0.2845, 0.8039, 0.549], ["O", "2i", 0.3069, 0.7858, 0.953], ["O", "2i", 0.4261, 0.5367, 0.2407]]}}, "notes_on_the_results": {"notes": ["Through its 9 O, Ba shares faces with 1 Eu and 1 Bi, edges with 2 Ba, 3 Sr, 3 Eu and 3 Bi, and corners with 2 Ba and 5 Sr. Through its 8 O, Sr shares faces with 1 Eu and 1 Bi, edges with 3 Ba, 2 Sr, 2 Eu and 2 Bi, and corners with 5 Ba, 1 Eu and 1 Bi. Through its 6 O, Eu1 shares faces with 2 Ba, edges with 2 Ba and 4 Sr, and corners with 6 Bi. Through its 6 O, Eu2 shares faces with 2 Sr, edges with 4 Ba, and corners with 2 Sr and 6 Bi. Through its 6 O, Bi1 shares faces with 2 Ba, edges with 2 Ba and 4 Sr, and corners with 6 Eu. Through its 6 O, Bi2 shares faces with 2 Sr, edges with 4 Ba, and corners with 2 Sr and 6 Eu.", "The formation energy is relative to bcc Ba, fcc Sr (ferromagnetic in r²SCAN, unlike the real metal; the moments lower that metal by about 8 meV per Sr atom), distorted bcc Eu (antiferromagnetic in r²SCAN), rhombohedral Bi and O₂ molecules.", "Learned potentials relaxed some other structures of this formula and put them higher, and DFT didn't calculate them. The nearest is in space group F-43m, and is estimated to lie about 60 meV per atom higher.", "Its Eu has a moment of about 6 μB, which marks it as trivalent, or nearly so. The real trivalent ion has no moment in its ground state, since its orbital moment, which is left out here, cancels its spin. r²SCAN also puts its one empty majority-spin 4f level at or just above the Fermi level, which closes any real gap or makes it far too narrow.", "The band gap is indirect, from the zone-boundary point k = (0.5, 0, −0.5) to a point near k = (0.14, −0.43, 0.01). Both edges of the gap belong to the majority spin. The least direct gap within one spin lies at a point near k = (−0.01, 0.44, 0.03). Here k is in the reciprocal axes of the conventional cell.", "Spin–orbit coupling changes the gap by at most a third, and on average narrows the direct gaps by under a third of the least one, so the bands are taken not to be inverted by it."]}, "run_times": {"relaxation_and_ground_state": ["The learned potential PET-OMat, first guess at the structure, which DFT may not use (20 atoms): 9 s on 4 vCPUs (Intel Xeon).", "r²SCAN single point, 20 runs (spin-polarised): from 12 s (20 atoms, 36 k-points, light settings) to 2.8 min (40 atoms, 60 k-points) on 16 vCPUs, summing to 12 min.", "r²SCAN relaxation (20 atoms, 64 k-points, spin-polarised, 6 steps): 66 s on 16 vCPUs (Intel Xeon).", "r²SCAN single point with band energies, 4 runs (20 atoms, spin-polarised): from 24 s (36 k-points, bands at 21 k-points) to 1.9 min (120 k-points, bands at 226 k-points) on 16 vCPUs (Intel Xeon), summing to 5.0 min.", "r²SCAN+SOC single point with band energies, 2 runs (20 atoms, 36 k-points): 65 s (bands at 21 k-points) and 75 s (with a search for the band edges over many further k-points) on 16 vCPUs (Intel Xeon).", "Together these used 5.5 vCPU-hours."]}}